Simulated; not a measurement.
{"formula": "La6Ge3TeSe2", "space_group": "C2/m", "property": "electric field gradients and quadrupole couplings", "method": {"name": "r²SCAN+rVV10", "program": "dft", "known_error": "In our tests on 74 crystals, 83 quadrupole couplings of various elements lay typically 10% from the measured ones, and within 25% four times in five, though small ones can be far off."}, "notes": ["The gradients are for atoms at rest. Vzz is the tensor's principal value of largest size. A coupling is the size of eQVzz/h, for the isotope's tabulated quadrupole moment Q (Stone, IAEA, INDC(NDS)-0833, 2021). A site's number counts its element's sites in the structure's order.", "Spin–orbit coupling is left out, which can move the gradients at and beside Te. In our tests it moved some heavy elements' by next to nothing, and Bi's in Bi₂Se₃ by over half."], "caution": "Some of these results are doubtful; see the notes after them.", "structure": {"cell": {"a": 19.325, "b": 4.419, "c": 8.881, "beta": 103.57}, "sites": [["La", "4i", 0.1645, 0, 0.0895], ["La", "4i", 0.173, 0, 0.5793], ["La", "4i", 0.4983, 0, 0.7661], ["Ge", "2a", 0, 0, 0], ["Ge", "4i", 0.3343, 0, 0.6682], ["Te", "2c", 0, 0, 0.5], ["Se", "4i", 0.3324, 0, 0.1654]], "relaxed_in": "r²SCAN+rVV10", "starting_structure": "a calculated one from the Alexandria database"}, "values": {"sites": {"La1": {"Vzz_1e21_V_per_m2": 0.65, "asymmetry": 0.23, "Vzz_axis": "at 50° to its shortest bond (to Ge)", "isotope": "139La", "quadrupole_coupling_size_MHz": 3.24, "highest_NQR_line_MHz": 0.691}, "La2": {"Vzz_1e21_V_per_m2": -1.79, "asymmetry": 0.17, "Vzz_axis": "along its bonds to Ge and Te", "isotope": "139La", "quadrupole_coupling_size_MHz": 8.93, "highest_NQR_line_MHz": 1.91}, "La3": {"Vzz_1e21_V_per_m2": 1.83, "asymmetry": 0.23, "Vzz_axis": "along its bonds to Ge and Se", "isotope": "139La", "quadrupole_coupling_size_MHz": 9.1, "highest_NQR_line_MHz": 1.94}, "Ge1": {"Vzz_1e21_V_per_m2": -1.14, "asymmetry": 0.72, "isotope": "73Ge", "quadrupole_coupling_size_MHz": 5.4, "highest_NQR_line_MHz": 0.861}, "Ge2": {"Vzz_1e21_V_per_m2": -0.85, "asymmetry": 0.82, "isotope": "73Ge", "quadrupole_coupling_size_MHz": 4.01, "highest_NQR_line_MHz": 0.631}, "Te": {"Vzz_1e21_V_per_m2": -3.35, "asymmetry": 0.45}, "Se": {"Vzz_1e21_V_per_m2": -1.79, "asymmetry": 0.37}}}, "ground_state": {"method": "r²SCAN+rVV10", "program": "dft", "energy_above_hull_meV_per_atom": 18, "magnetic_order": "none"}, "notes_on_the_results": {"notes": ["At Ge1, Ge2, Te and Se, a coarser mesh of k-points may change the gradient by up to a quarter, or by 0.04 × 10²¹ V/m² where it is small.", "Where the asymmetry is near 1, Vzz's sign and axis say little.", "The remaining notes are on the crystal's structure and ground state.", "The ground state's bands, in r²SCAN+rVV10, touch or overlap only slightly, and that functional can close a real gap."]}, "run_times": {"this_property": ["r²SCAN+rVV10 single point with electric field gradients, 2 runs (12 atoms): 24 s (288 k-points) and 33 s (525 k-points) on 16 vCPUs (AMD EPYC)."]}}